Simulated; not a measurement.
{"formula": "InAsSe3", "space_group": "C2/m", "property": "point defect", "of": {"defect": "As on In's site"}, "method": {"name": "HSE06 supercell at one k-point, with the atoms held where r²SCAN+rVV10 left them after a search in PBEsol, and corrected for its size", "program": "VASP 6.6.1, with our DFT code for the band gap and the permittivities, and pydefect 0.10.1 for the correction"}, "notes": ["Charges from +2 to 0 were calculated, in a supercell of 50 atoms whose images lie 10.6 Å apart. There, at one mean-value k-point, away from Γ, VASP relaxed eleven defect structures with PBEsol, and then, with r²SCAN+rVV10, the best at each charge that the defect held. A relaxation stops, often at its first step in the second functional, once it is predicted to gain under 4 meV more in the first or 8 meV in the second, and that gain is counted. One that runs out of steps may have up to 50 meV left. The size correction (after Kumagai and Oba) uses a static permittivity of 5.8 to 12.4 by axis, from our DFT code's perturbation theory with r²SCAN. That functional gives this crystal a direct gap of only 0.45 eV, so the permittivity is a rough one, from a coarse k-mesh that avoids the points of high symmetry.", "Only the nearest neighbours are listed, so longer bonds may be left out."], "caution": "Some of these results are doubtful; see the notes after them.", "structure": {"cell": {"a": 16.908, "b": 3.679, "c": 10.614, "beta": 117.26}, "sites": [["In", "4i", 0.1568, 0, 0.3894], ["As", "4i", 0.441, 0, 0.2337], ["Se", "4i", 0.1451, 0, 0.9233], ["Se", "4i", 0.3182, 0, 0.4097], ["Se", "4i", 0.4313, 0, 0.8148]], "relaxed_in": "r²SCAN+rVV10", "starting_structure": "a calculated one from the Alexandria database"}, "values": {"host_band_gap_eV": 0.88, "stable_charges": [0], "further_charges_may_be_stable": true, "transition_levels": []}, "ground_state": {"method": "r²SCAN+rVV10", "program": "our DFT code", "energy_above_hull_meV_per_atom": 102, "magnetic_order": "none"}, "notes_on_the_results": {"notes": ["VASP then ran HSE06 on two of the defect's structures and on the perfect cell, with the atoms held. Those are the states that were stable in r²SCAN or might become so, and the hybrid hasn't tested any other charge. The valence-band top is the perfect cell's highest level, moved by r²SCAN's step from its k-point to the true top, and the gap of 0.9 eV is HSE06's by our DFT code.", "The defect is neutral at every Fermi level, with no level found in the gap. No positive state was found to be stable in the gap (though the crossing (+1/0) lies only 0.11 eV inside the valence band). No negative state was found to be stable in the gap.", "Counting from the valence-band top, the study from r²SCAN+rVV10's energies, in the same gap, has no level in the gap.", "At a charge of 0, it has 5 Se at 2.42 to 2.83 Å, where In had 5 Se at 2.64 to 2.71 Å, and lies 0.5 Å off the site, and one Se atom has moved 0.7 Å towards the defect's site.", "No run was made at a negative charge, since the search stops where PBEsol shows no level of the defect's own for more electrons, so such a state isn't ruled out.", "The remaining notes are on the crystal's structure and ground state.", "In r²SCAN+rVV10, a gap as narrow as this crystal's is often half the real one, or less."], "on_the_method": {"known_error": "This sort of defect wasn't checked systematically, but donors' levels deeper than 0.1 eV were 0.3 eV from measured ones on average, and anion vacancies' 0.5 eV."}}, "run_times": {"this_property": ["Our DFT code, r²SCAN single point, 2 runs (10 atoms): 11 s (36 k-points) and 21 s (144 k-points) on 4 vCPUs (AMD EPYC).", "Our DFT code, r²SCAN single point with band energies, 2 runs (10 atoms, 81 k-points): 9 s (bands at 52 k-points) and 15 s (bands at 132 k-points) on 16 vCPUs (AMD EPYC).", "Our DFT code, r²SCAN single point with band energies, 3 runs (10 atoms, 81 k-points, bands at 10 k-points): 13 to 17 s each on 4 vCPUs (AMD EPYC), summing to 44 s.", "Our DFT code, HSE06 single point with band energies (10 atoms, 81 k-points, bands at 8 k-points): 4.2 min on 16 vCPUs (AMD EPYC).", "Our DFT code, r²SCAN single point with band energies (10 atoms, 81 k-points, bands at 4 k-points): 19 s on 4 vCPUs (Intel Xeon).", "Our DFT code, r²SCAN DFPT permittivity and Born charges with their ground state (10 atoms, 36 k-points): 2.7 min on 16 vCPUs (AMD EPYC).", "Our DFT code, r²SCAN DFPT Γ-point phonons with their ground state (10 atoms, 36 k-points): 16 min on 16 vCPUs (Intel Xeon).", "pydefect, finite-size charge corrections, 9 runs: 2 to 3 s each on 4 vCPUs (AMD EPYC), summing to 26 s.", "Its runs, timed or not, include those on the perfect crystal, and the semilocal search for the defect's structures."]}}